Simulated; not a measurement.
{"formula": "Rb3K2CuSb2", "space_group": "R-3m", "property": "band gap", "method": {"name": "HSE06, without phonons or spin–orbit coupling, but for the values that name the coupling", "program": "dft", "known_error": "In our tests on 80 compounds of Cu or Ag, HSE06 missed the measured gap by 0.35 eV on average, and was usually too narrow."}, "notes": ["The change that spin–orbit coupling makes to the gap is from HSE06 made self-consistent with it.", "Coordinates of k are in the reciprocal axes of the conventional cell."], "values": {"band_gap_eV": 1.55, "gap_type": "indirect", "valence_top_at": "zone-boundary point k = (0, 0, 1.5)", "conduction_bottom_at": "Γ", "least_direct_gap_eV": 1.78, "least_direct_gap_at": "Γ", "band_gap_with_spin_orbit_eV": 1.38, "least_direct_gap_with_spin_orbit_eV": 1.63}, "structure": {"cell": {"a": 6.015, "c": 28.089}, "sites": [["Rb", "3a", 0, 0, 0], ["Rb", "6c", 0, 0, 0.1398], ["K", "6c", 0, 0, 0.2843], ["Cu", "3b", 0, 0, 0.5], ["Sb", "6c", 0, 0, 0.4117]], "relaxed_in": "r²SCAN+rVV10", "starting_structure": "a calculated one from the Open Quantum Materials Database"}, "ground_state": {"method": "r²SCAN+rVV10", "program": "dft", "energy_above_hull_meV_per_atom": 0, "band_gap_eV": 1.36, "band_gap_with_spin_orbit_eV": 1.22, "magnetic_order": "none"}, "run_times": {"this_property": ["HSE06 single point with band energies, 2 runs (8 atoms): 13 s (16 k-points, bands at 1 k-point) and 33 s (49 k-points, bands at 4 k-points) on 16 vCPUs (Intel Xeon).", "HSE06+SOC single point with band energies (8 atoms, 16 k-points, bands at 1 k-point): 72 s on 16 vCPUs (Intel Xeon).", "Together these used 31 vCPU-minutes."]}}